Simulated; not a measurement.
{"subject": "Diffusion of one Ni adatom on W(211)", "series": ["Adatoms on W(211), in which the adatom changes", "Ni adatoms on metals' bcc (211) faces, in which the substrate's metal changes"], "substrate": "The cell has W₈₄ and one adatom, in 10.93 × 13.38 Å at 90°, and is 23.1 Å high. It was cut from the bcc crystal (a = 3.154 Å in PBEsol), with close-packed rows along x, and its lowest 36 atoms are held. The clean slab was relaxed in each semilocal method, also from one random shake, which found nothing lower by over 0.02 eV. No other reconstruction was tried, whatever the real face does.", "method": {"PBEsol": "Plane-wave PAW in the DFT code, with a cutoff of 420 eV (the middle of a smooth one), 3 × 3 k-points centred on Γ, Gaussian smearing of 0.15 eV extrapolated to zero, and a dipole correction. Sites and saddles were run without spin, unless a test of each found a lower magnetic state. Each site and saddle is converged to 0.03 eV/Å on DFT's own forces, and each saddle's DFT curvature along its path is negative or nearly zero, unless a doubt says otherwise. Forces had an SCF tolerance of 1e-6 eV an atom, which is looser than the default. Each energy had the default, and the program's search for lower electronic states. In a magnetic slab that search keeps the order of the slab's moments.", "r²SCAN+rVV10": "Converged in the same way at its own lattice constant (+0.2%), with a cutoff of 510 eV. Its points began at PBEsol's, and it had no search of its own for other sites or paths.", "RPBE": "Converged in the same way at its own lattice constant (+1.4%), with a cutoff of 420 eV. Its points began at PBEsol's, and it had no search of its own for other sites or paths.", "search": "The learned potential PET-OMat-S v1.0.0 and then PET-OMAD-S v1.0.0, corrected to this case's 31 PBEsol points, proposed the structures. From 9 unlike places it found 2 sites and traced 3 paths between sites, and 1 exchange with one surface atom, of which DFT followed the lowest if it came within about 0.6 eV of the hops. Every energy here is DFT's, but which sites a saddle joins, and the stability of each point in other directions, rest on that corrected potential. An exchange that DFT didn't follow can still end far below the adatom's lowest site.", "left_out": "The energies have no zero-point or thermal part, and no spin–orbit coupling. The cell is neutral, and the surface has no defects but those named."}, "known_errors": ["Against 87 measured barriers on flat faces, mostly of metals, r²SCAN+rVV10's median error is 26% (0.08 eV), more often too high than too low, which misses our mark of 20%. Between cases that share an adatom or a substrate and differ by over 0.1 eV, it has the right order in 169 of 186 pairs, with a mean error of 47% of the mean difference. The measurements have errors too, and those of different laboratories sometimes differ severalfold. On the 67 that all three have, the median errors are 25% in r²SCAN+rVV10, 26% in PBEsol and 19% in RPBE.", "Against 26 measured adsorption energies of metal atoms, nearly all on metals, r²SCAN+rVV10's median error is 26% (0.53 eV; always guessing the measured median gives 15%), and it binds too strongly in 21. That misses our mark of 10%.", "A harder search from other starts, begun on another potential, was made for 24 random cases of this sort. It changed none of 31 barriers by over 0.03 eV, and 2 more had a value in only one of the searches. Rearranged structures are only met by chance, and it met one over 0.1 eV below the usual search's lowest in 1 of those cases. In one its lowest site was 1.6 eV (20%) higher.", "In 15 random cases on flat metals, two more layers with a finer k-mesh and more vacuum changed barriers by a mean of 0.01 eV (2% of their mean size) and at most 0.03 eV, and adsorption energies by a mean of 0.04 eV (1% or less of their mean size) and at most 0.14 eV. In 1 case the larger cell gave no barrier. In one more the two cells' lowest sites were unlike structures, 2.8 eV apart.", "In 11 random cases on flat metals, a wider cell changed barriers by a mean of 0.01 eV (3% of their mean size) and at most 0.07 eV, and adsorption energies by a mean of 0.04 eV (1% of their mean size) and at most 0.11 eV. In one more the two cells' lowest sites were unlike structures, 1.1 eV apart."], "meanings": "An adsorption energy is from the clean slab and the free atom, and is negative where the atom binds. A barrier for hopping is the highest saddle on the lowest route that was found from the adatom's lowest site to a copy of it, less that site's energy. A structure counts as rearranged, and not as a site, if an atom of the slab has left its place, or if the adatom lies over 2 Å below where it would touch the slab from above (by covalent radii).", "doubts": ["Some of these results are doubtful; see the notes after them."], "energies_eV": {"barrier for hopping, in the easiest direction": {"PBEsol": 0.501, "r²SCAN+rVV10": 0.522, "RPBE": 0.434}, "barrier for hopping, in any other direction": {"PBEsol": 1.287, "r²SCAN+rVV10": 1.256, "RPBE": 0.996}, "adsorption energy": {"PBEsol": -5.786, "r²SCAN+rVV10": -5.062, "RPBE": -4.558}}, "agreement_between_methods": ["The barrier for hopping spans 0.088 eV among these 3 methods, or 18% of their mean size.", "The adsorption energy spans 1.228 eV among these 3 methods, or 24% of their mean size.", "They agree on the sign of each energy that more than one of them gives."], "rates_per_second": {"about": "At 25, 100, 250 and 400 °C, for crossing one copy of that saddle from the site that its barrier counts from, by transition-state theory with no tunnelling or recrossing. Every method takes PBEsol's prefactors, which treat the adatom alone, on a held slab, as a quantum harmonic oscillator. The prefactors haven't been checked against measurements, and an error of 0.1 eV in a barrier changes a rate 49-fold at 25 °C and 5.6-fold at 400 °C.", "hopping, in the easiest direction": {"prefactor": "3.2e12, 3.2e12, 3.2e12, 3.2e12 (from vibrations of 3.0, 3.7 and 6.3 THz at the site, and 3.5 and 6.4 THz across the saddle)", "PBEsol": "1.1e4, 5.4e5, 4.7e7, 5.6e8", "r²SCAN+rVV10": "4.8e3, 2.8e5, 3.0e7, 3.9e8", "RPBE": "1.5e5, 4.4e6, 2.1e8, 1.8e9", "fastest_over_slowest": "31, 15, 7, 4.6"}, "hopping, in any other direction": {"prefactor": "2.5e12, 2.5e12, 2.5e12, 2.5e12 (from vibrations of 3.0, 3.7 and 6.3 THz at the site, and 3.9 and 7.4 THz across the saddle)", "PBEsol": "4.3e-10, 1.0e-5, 9.9e-1, 5.7e2", "r²SCAN+rVV10": "1.4e-9, 2.7e-5, 2.0e0, 9.8e2", "RPBE": "3.6e-5, 8.7e-2, 6.3e2, 8.6e4", "fastest_over_slowest": "8.3e4, 8.5e3, 6.4e2, 1.5e2"}}, "routes_in_PBEsol": {"barrier for hopping, in the easiest direction": "The route runs along the close-packed rows. On the corrected potential the route has 1 move, of 2.7 Å, and advances by (-2.7, 0.0) Å.", "barrier for hopping, in any other direction": "The route runs across the close-packed rows. On the corrected potential the route has 2 moves, of 2.6 and 2.4 Å, and advances by (0.0, 4.5) Å."}, "sites_and_saddles_in_PBEsol": {"lowest site": {"nearest_neighbours_A": "1 W at 2.36, 2 W at 2.56, 1 W at 2.71", "height_over_the_clean_slab's_outermost_atom_A": 0.98, "most_displaced_atom_of_the_slab": "W, by 0.07 Å", "adatom's_Bader_charge_e": -0.39, "adatom's_Hirshfeld_moment_muB": 0.0, "change_in_the_work_function_eV": 0.03, "atoms_around_the_adatom_A": "Ni 0.00 0.00 0.00; W 1.01 0.00 -2.13; W -0.80 -2.24 -0.95; W -0.79 2.24 -0.95; W -1.77 0.00 -2.05; W 1.94 -2.19 -0.97; W 1.94 2.19 -0.97; W 0.03 -2.23 -3.37; W 0.03 2.23 -3.37"}, "saddle of the hop in the easiest direction": {"energy_over_the_lowest_site_eV": 0.501, "nearest_neighbours_A": "1 W at 2.38, 2 W at 2.53", "height_over_the_clean_slab's_outermost_atom_A": 1.16, "most_displaced_atom_of_the_slab": "W, by 0.07 Å", "adatom's_Bader_charge_e": -0.31, "adatom's_Hirshfeld_moment_muB": 0.0, "change_in_the_work_function_eV": 0.02, "adatom's_rough_share_of_the_motion_along_the_path": 0.96, "atoms_around_the_adatom_A": "Ni 0.00 0.00 0.00; W -0.56 0.00 -2.32; W 0.47 2.21 -1.15; W 0.47 -2.21 -1.15; W 2.21 0.00 -2.25; W -2.24 2.20 -1.14; W -2.24 -2.21 -1.14; W -3.26 0.00 -2.26; W 3.18 2.23 -1.15; W 3.18 -2.23 -1.15"}, "saddle of the hop in another direction": {"energy_over_the_lowest_site_eV": 1.287, "nearest_neighbours_A": "1 W at 2.34, 1 W at 2.36", "height_over_the_clean_slab's_outermost_atom_A": 1.96, "most_displaced_atom_of_the_slab": "W, by 0.05 Å", "adatom's_Bader_charge_e": -0.35, "adatom's_Hirshfeld_moment_muB": 0.0, "change_in_the_work_function_eV": -0.08, "adatom's_rough_share_of_the_motion_along_the_path": 1.0, "atoms_around_the_adatom_A": "Ni 0.00 0.00 0.00; W 1.35 0.00 -1.91; W -1.39 0.00 -1.91; W 0.34 2.23 -3.06; W 0.34 -2.23 -3.06; W -0.58 0.00 -4.37"}}, "clean_surface": {"work_function_eV": {"PBEsol": 4.35, "r²SCAN+rVV10": 4.4, "RPBE": 4.12}, "top_layer's_d_band_centre_from_the_Fermi_level_eV": {"PBEsol": {"W": -0.02}}, "largest_Hirshfeld_moment_of_an_atom_muB": {"PBEsol": 0.0, "r²SCAN+rVV10": 0.44, "RPBE": 0.0}}, "free_atom": {"moment_muB": {"PBEsol": 2.0, "r²SCAN+rVV10": 2.0, "RPBE": 2.0}}, "notes_on_the_results": {"doubts": ["The search in PBEsol ended with a site or path that DFT hadn't converged and that might change a barrier.", "For the lowest site, saddle of the hop in the easiest direction, saddle of the hop in another direction and clean slab, the program warned in r²SCAN+rVV10 that it couldn't confirm the electronic state as the lowest.", "The clean slab is magnetic in r²SCAN+rVV10 (up to 0.44 μB on an atom), but not in PBEsol and RPBE. That magnetism may be an error of the functional, which its values then carry."]}, "run_times": ["r²SCAN+rVV10 relaxation of a bulk metal in the DFT code (1 atoms): 9 s on 8 vCPUs (AMD EPYC).", "r²SCAN+rVV10 relaxation of a clean slab (84 atoms): 4,214 s on 16 vCPUs (AMD EPYC).", "PBEsol relaxation of a bulk metal in the DFT code (1 atoms): 8 s on 8 vCPUs (AMD EPYC).", "PBEsol relaxation of a clean slab, 2 runs (84 atoms): 179 to 301 s each on 16 vCPUs (AMD EPYC).", "search for sites and paths on the learned potential PET-OMat-S v1.0.0 (85 atoms): 103 s on 8 vCPUs (AMD EPYC).", "PBEsol single points that steer the search in the DFT code, 6 runs (85 atoms): 10 to 18 s each on one H100.", "search for sites and paths on the learned potential PET-OMAD-S v1.0.0, corrected to the DFT points so far, 4 runs (85 atoms): 97 to 215 s each on 8 vCPUs (AMD EPYC, Intel Xeon).", "PBEsol points that settle a minimum, and its search for lower states, in the DFT code, 3 runs (85 atoms): 34 to 79 s each on one H100.", "PBEsol points that settle a saddle, and its search for lower states, in the DFT code, 2 runs (85 atoms): 46 to 78 s each on one H100.", "PBEsol single point of a clean slab, with the search for lower states, in the DFT code (84 atoms): 324 s on 16 vCPUs (AMD EPYC).", "PBEsol states of a free atom in the DFT code (1 atoms): 58 s on 8 vCPUs (AMD EPYC).", "PBEsol single points for the adatom's vibrations in the DFT code, 3 runs (85 atoms): 24 to 43 s each on one H100.", "r²SCAN+rVV10 single point of a clean slab, with the search for lower states, in the DFT code (84 atoms): 134 s on one H100.", "r²SCAN+rVV10 states of a free atom in the DFT code (1 atoms): 150 s on 8 vCPUs (AMD EPYC).", "r²SCAN+rVV10 points that settle a minimum, and its search for lower states, in the DFT code (85 atoms): 192 s on one H100.", "r²SCAN+rVV10 points that settle a saddle, and its search for lower states, in the DFT code, 2 runs (85 atoms): 177 to 220 s each on one H100.", "RPBE relaxation of a bulk metal in the DFT code (1 atoms): 7 s on 8 vCPUs (AMD EPYC).", "RPBE relaxation of a clean slab, 2 runs (84 atoms): 270 to 388 s each on 16 vCPUs (AMD EPYC).", "RPBE single point of a clean slab, with the search for lower states, in the DFT code (84 atoms): 469 s on 16 vCPUs (AMD EPYC).", "RPBE states of a free atom in the DFT code (1 atoms): 18 s on 8 vCPUs (AMD EPYC).", "RPBE points that settle a minimum, and its search for lower states, in the DFT code (85 atoms): 31 s on one H100.", "RPBE points that settle a saddle, and its search for lower states, in the DFT code, 2 runs (85 atoms): 39 to 54 s each on one H100."]}